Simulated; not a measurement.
{"formula": "Cd4TeSeS2", "space_group": "I-42m", "property": "point defect", "of": {"defect": "S on Te's site"}, "method": {"name": "HSE06 supercell at one k-point, with the atoms held where r²SCAN+rVV10 left them after a search in PBEsol, and corrected for its size", "program": "VASP 6.6.1, with our DFT code for the band gap and the permittivities, and pydefect 0.10.1 for the correction", "known_error": "This sort of defect wasn't checked systematically, but donors' levels deeper than 0.1 eV were 0.3 eV from measured ones on average, and anion vacancies' 0.5 eV."}, "notes": ["Charges from +2 to −2 were calculated, in a supercell of 48 atoms whose images lie 11.4 Å apart. There, at one mean-value k-point, away from Γ, VASP relaxed 16 defect structures with PBEsol, and then, with r²SCAN+rVV10, the best at each charge that the defect held. A relaxation stops, often at its first step in the second functional, once it is predicted to gain under 4 meV more in the first or 8 meV in the second, and that gain is counted. One that runs out of steps may have up to 50 meV left. The size correction (after Kumagai and Oba) uses a static permittivity of 9.8.", "An electron that might trap itself beside it wasn't sought. Only the nearest neighbours are listed, so longer bonds may be left out.", "The remaining notes are on the crystal's structure and ground state.", "Without spin–orbit coupling, a narrow gap in r²SCAN+rVV10 of a compound of Sb, Te, Hg or Tl can be too wide as well as too narrow.", "With spin–orbit coupling a gap in r²SCAN+rVV10 is usually too narrow, so it needn't be nearer the real one than the gap without."], "values": {"host_band_gap_eV": 1.59, "stable_charges": [0], "transition_levels": []}, "structure": {"cell": {"a": 6.09, "c": 12.104}, "sites": [["Cd", "8i", 0.2392, 0.2392, 0.3644], ["Te", "2a", 0, 0, 0], ["Se", "2b", 0, 0, 0.5], ["S", "4d", 0, 0.5, 0.25]], "relaxed_in": "r²SCAN+rVV10", "starting_structure": "a calculated one from the Alexandria database"}, "ground_state": {"method": "r²SCAN+rVV10", "program": "our DFT code", "energy_above_hull_meV_per_atom": 24, "magnetic_order": "none"}, "notes_on_the_results": {"notes": ["VASP then ran HSE06 on one of the defect's structures and on the perfect cell, with the atoms held. Those are the states that were stable in r²SCAN or might become so, and the hybrid hasn't tested any other charge. The valence-band top is the perfect cell's highest level, moved by r²SCAN's step from its k-point to the true top, and the gap of 1.6 eV is HSE06's by our DFT code. These values leave out spin–orbit coupling, which narrows the ground state's gap by 0.14 eV.", "The defect is neutral at every Fermi level, with no level found in the gap. No positive state was found to be stable in the gap. No negative state was found to be stable in the gap.", "Counting from the valence-band top, the study from r²SCAN+rVV10's energies, in the same gap, has no level in the gap.", "At a charge of 0, it has 4 Cd at 2.57 Å, where Te had 4 Cd at 2.78 Å."]}, "run_times": {"this_property": ["Our DFT code, r²SCAN single point, 2 runs (8 atoms): 6 s (75 k-points) and 24 s (200 k-points) on 4 vCPUs.", "Our DFT code, r²SCAN single point with band energies, 3 runs (8 atoms, 75 k-points): from 10 s (bands at 4 k-points) to 15 s (bands at 3 k-points) on 4 vCPUs (Intel Xeon), summing to 36 s.", "Our DFT code, HSE06 single point (8 atoms, 75 k-points): 44 s on 16 vCPUs (AMD EPYC).", "Our DFT code, r²SCAN DFPT Γ-point phonons, permittivity and Born charges with their ground state (8 atoms, 5×5×5 k-mesh, 8×8×8 k-mesh for the density and further k-points of its own for the field's response): 2.3 min on 16 vCPUs (AMD EPYC).", "pydefect, finite-size charge corrections, 13 runs: 2 to 4 s each on 4 vCPUs (AMD EPYC), summing to 39 s.", "Its runs, timed or not, include those on the perfect crystal, and the semilocal search for the defect's structures."]}}